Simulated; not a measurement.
{"formula": "La8As3TeSe4", "space_group": "R-3m", "property": "Bader charges", "method": {"name": "r²SCAN+rVV10, with Bader's analysis of the density", "program": "our DFT code", "known_error": "In our tests on over 100 crystals, our DFT code's and VASP's mean charges of an element differed by 0.01 e in the median, and by about 0.3 e at most, in perchlorates, where our DFT code's match a calculation with all the electrons."}, "notes": ["Sites are numbered by element in the order of the structure's list, and are given only where an element's atoms differ by 0.05 e or more.", "A Bader charge is not an oxidation state: in a salt it's usually smaller, and in an alloy it also counts how the atoms share the space.", "Our own script averages the atoms' charges, and gives any maximum of the density on a bond between two like atoms of a non-metal or metalloid to those atoms.", "Electrons between the atoms, as in an electride, count as an atom's unless the density has a maximum there.", "The values leave out spin–orbit coupling."], "values": {"mean_charges_e": {"La": 1.59, "As": -1.81, "Te": -1.39, "Se": -1.47}, "charges_of_unlike_sites_e": {"La1": 1.63, "La2": 1.57, "Se1": -1.54, "Se2": -1.45}, "mean_basin_volumes_Å3": {"La": 23.5, "As": 35.2, "Te": 39.9, "Se": 34.0}}, "structure": {"cell": {"a": 8.749, "c": 21.243}, "sites": [["La", "6c", 0, 0, 0.247], ["La", "18h", 0.1594, 0.8406, 0.0833], ["As", "9d", 0.5, 0, 0.5], ["Te", "3b", 0, 0, 0.5], ["Se", "3a", 0, 0, 0], ["Se", "9e", 0.5, 0, 0]], "relaxed_in": "r²SCAN+rVV10", "starting_structure": "a calculated one from the Alexandria database"}, "ground_state": {"method": "r²SCAN+rVV10", "program": "our DFT code", "energy_above_hull_meV_per_atom": 16, "magnetic_order": "none"}, "run_times": {"this_property": ["Our DFT code, r²SCAN+rVV10 single point with Bader charges (16 atoms, 8×8×8 k-mesh): 26 s on 16 vCPUs (AMD EPYC)."]}}